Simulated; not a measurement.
{"formula": "RbPb2Cl5", "space_group": "P2_1/c", "property": "the gap in a hybrid whose exact exchange follows the crystal's screening at every distance", "method": {"name": "a range-separated dielectric-dependent hybrid, starting from the crystal as relaxed in r²SCAN+rVV10", "program": "dft", "run_in": "DD-RSH-CAM with spin–orbit coupling", "in_general": "DD-RSH-CAM (Chen et al., 2018, Phys. Rev. Materials 2, 073803) has full exact exchange at short range, and at long range a share 1/ε∞, by r²SCAN. Elements beyond Ni bring spin–orbit coupling, except beside some lanthanides. Zero-point motion is omitted. On 37 semiconductors without O or Cu, at measured cells, its mean error was 0.16 eV, and plain HSE06's 0.22. Many oxides' gaps are 0.5 to 1 eV too wide. The DFT code gives the permittivity, the screening and the levels. Our own scripts fit the range, and find the band edges, taking levels between the k-mesh's points from a like hybrid of shorter range."}, "values": {"band_gap_by_DD-RSH-CAM_in_eV": 5.06, "excess_of_the_least_direct_gap_over_the_band_gap_by_DD-RSH-CAM_in_eV": 0.11, "electronic_permittivity_by_r²SCAN": 3.91, "inverse_range_of_the_screening_in_Å⁻¹": 1.23}, "structure": {"cell": {"a": 8.969, "b": 7.933, "c": 12.452, "beta": 90.12}, "sites": [["Rb", "4e", 0.0097, 0.0602, 0.3322], ["Pb", "4e", 0.2485, 0.566, 0.4935], ["Pb", "4e", 0.4941, -0.0138, 0.6748], ["Cl", "4e", 0.0414, 0.1808, 0.0753], ["Cl", "4e", 0.2768, 0.152, 0.8102], ["Cl", "4e", 0.2712, 0.6859, 0.7212], ["Cl", "4e", 0.2825, 0.5418, 0.9985], ["Cl", "4e", 0.4569, 0.1676, 0.0966]], "relaxed_in": "r²SCAN+rVV10", "starting_structure": "a guess, made by putting other elements into another crystal's structure, and relaxing or resizing it with learned potentials"}, "notes_on_the_results": {"notes": ["The DFT code calculated the crystal as relaxed in r²SCAN+rVV10, with no atom moved, and made its orbitals self-consistent in the dielectric-dependent hybrid DD-RSH-CAM. Here its share of exact exchange falls from 100% at short range to 25.6% at long range, and the rest is PBE's. The share is half way down when two electrons are 0.39 Å apart.", "The share at long range is the inverse of the electronic permittivity, which by perturbation theory in r²SCAN is 3.91, the mean of the principal values 3.86, 3.90 and 3.98.", "The inverse range, μ = 1.23 Å⁻¹, is fitted to the screening, as calculated at 1986 wavevectors in the random-phase approximation on r²SCAN's bands.", "Band gap in DD-RSH-CAM, with spin–orbit coupling: 5.06 eV, indirect, from Γ to a point near k = (0.11, 0.32, 0.42). The least direct gap is 5.17 eV, at a point near k = (0.05, 0.24, 0.14). Without the coupling the band gap is 5.59 eV. Here k is in the reciprocal axes of the conventional cell."]}, "run_times": {"this_calculation": ["r²SCAN DFPT permittivity and Born charges with their ground state (32 atoms, 12 k-points, further k-points of its own for the field's response): 66 s on 16 vCPUs (Intel Xeon).", "RPA@r²SCAN dielectric matrix at one q-point with its ground state (32 atoms, 1 k-point, 3,696 empty bands, 100 eV screening cutoff): 2.9 min on 16 vCPUs (AMD EPYC).", "DD-RSH-CAM single point (32 atoms, 8 k-points): 3.0 min on 32 vCPUs (AMD EPYC).", "DD-RSH-CAM's screened stand-in single point with band energies (32 atoms, 8 k-points, bands at 6 k-points): 7.9 min on 32 vCPUs (AMD EPYC).", "r²SCAN+SOC single point with band energies (32 atoms, 8 k-points, with a search for the band edges over many further k-points): 25 s on 16 vCPUs (AMD EPYC).", "DD-RSH-CAM+SOC single point (32 atoms, 8 k-points): 23 min on 32 vCPUs (AMD EPYC).", "DD-RSH-CAM's screened stand-in+SOC single point with band energies (32 atoms, 8 k-points, bands at 3 k-points): 22 min on 32 vCPUs (AMD EPYC).", "Together these used 31 vCPU-hours."]}}